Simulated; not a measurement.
{"formula": "C6H18N4O6", "space_group": "P2_1/c", "property": "refractive index and optical absorption", "method": {"name": "r²SCAN+rVV10 by independent particles, moved to HSE06's gap, without excitons, local fields, phonons or spin–orbit coupling", "program": "dft", "known_error": "In our tests on three crystals of molecules or rare-gas atoms the refractive index was 6 to 9% too high, partly because their relaxed cells are denser than the measured ones."}, "notes": ["The nitrate ion also absorbs light near 4.1 eV, by an excitation within the ion, which a band gap leaves out (in water at 303 nm: Holliman et al., 2017, Sci. Rep. 7, 11105).", "The onsets rest on HSE06's gap, which is too narrow in such crystals, and leave out excitons, which lower a real edge and so take back much of that error, or reverse it. In our two tests, that gap lay 0.3 and 0.4 eV above the measured edge of absorption.", "The remaining notes are on the crystal's structure and ground state.", "In a crystal of molecules, the gap in r²SCAN+rVV10 was typically 35 to 45% narrower than by G₀W₀ in our tests."], "caution": "Some of these results are doubtful; see the notes after them.", "structure": {"cell": {"a": 5.848, "b": 11.282, "c": 10.137, "beta": 124.9}, "sites": [["C", "4e", 0.121, 0.0149, 0.494], ["C", "4e", 0.1529, 0.4996, 0.3144], ["C", "4e", 0.0944, 0.5417, 0.8488], ["H", "4e", 0.0456, 0.146, 0.166], ["H", "4e", 0.1426, 0.1115, 0.4929], ["H", "4e", 0.1624, 0.049, 0.9104], ["H", "4e", 0.0731, 0.6375, 0.8532], ["H", "4e", 0.134, 0.6792, 0.2551], ["H", "4e", 0.3035, 0.6575, 0.4494], ["H", "4e", 0.3495, 0.0133, 0.8274], ["H", "4e", 0.3163, -0.016, 0.6021], ["H", "4e", 0.2854, -0.0274, 0.3551], ["O", "4e", 0.2521, 0.7295, 0.6532], ["O", "4e", 0.3764, 0.1665, 0.1807], ["O", "4e", 0.4136, 0.2412, 0.8801], ["N", "4e", 0.1332, 0.6282, 0.3395], ["N", "4e", 0.5126, 0.232, 0.3021]], "relaxed_in": "r²SCAN+rVV10", "starting_structure": "a measured one from the Crystallography Open Database"}, "values": {"refractive_index_at_long_wavelengths": 1.57, "electronic_permittivity": 2.48, "refractive_index_at_589_nm": 1.59, "refractive_index_at_589_nm_by_polarisation": {"along b": 1.54, "nearly perpendicular to the ab plane": 1.59, "at 8° from a": 1.64}, "birefringence_at_long_wavelengths": 0.09, "birefringence_at_589_nm": 0.096, "abbe_number": 56, "onset_of_direct_absorption_at_1_per_μm_eV": 5.82, "onset_above_band_gap_eV": 0.16, "onset_of_direct_absorption_at_10_per_μm_eV": 6.83, "direct_absorption_at_589_nm_per_μm": 0, "efficiency_of_an_ideal_solar_cell_0.5_μm_thick_by_direct_absorption_percent": 0.0}, "ground_state": {"method": "r²SCAN+rVV10", "program": "dft", "energy_above_hull_meV_per_atom": 338, "magnetic_order": "none"}, "notes_on_the_results": {"notes": ["Every transition is moved up by 1.52 eV, which makes the least direct gap 5.69 eV, as in HSE06. The band gap in HSE06 is 5.67 eV, and without phonons nothing is absorbed between the two.", "The transition across r²SCAN+rVV10's least direct gap, at Γ, is forbidden or nearly so: its Kane energy 2|p|²/m is under 0.01 eV. The first transition at that point whose mean Kane energy is 1 eV or more lies 1.27 eV higher.", "Some polarisation reaches 1 per μm at 5.80 eV, but from 5.95 to 6.78 eV none does, and only at 6.85 eV do they all. The first polarisation lies at 53° from c and the last along b, 90° apart. In between, the strongest absorption falls back to 0.00 per μm, at 6.22 eV.", "Up to 13 eV, the mean ε₂, smoothed by 0.1 eV, has a peak of 5.8 at 7.2 eV.", "A weaker band lies below the main absorption, and the onset at 1 per μm may be either's.", "The remaining notes are on the crystal's structure and ground state.", "Its volume ends 8% smaller and its cell's a ends 7% shorter than in the measured structure from which it began. The calculation leaves out thermal and zero-point expansion."]}, "run_times": {"this_property": ["HSE06 single point with band energies (68 atoms, 12 k-points, bands at 7 k-points): 27 s on 16 vCPUs (AMD EPYC).", "r²SCAN+rVV10 single point with independent-particle optics (68 atoms, 36 k-points, 18-point k-mesh for the optics, 244 bands, k·p interpolation between the k-points): 34 s on 16 vCPUs (AMD EPYC).", "r²SCAN+rVV10 single point with independent-particle optics (68 atoms, 36 k-points, 1 k-point for the optics, 96 empty bands): 27 s on 16 vCPUs (AMD EPYC).", "Together these used 23 vCPU-minutes."]}}